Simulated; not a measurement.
{"formula": "Sc3CrO6", "space_group": "R-3", "property": "the optical frequencies, with the atoms that move in each", "method": {"name": "lattice dynamics at Γ, starting from the crystal as relaxed in HSE06", "program": "our DFT code", "run_in": "HSE06", "as_run": ["Our DFT code calculated the vibrations at Γ by perturbation theory in HSE06, for the relaxed crystal, in its magnetic order and averaged over that order's domains. The force constants come from a coarser k-mesh than usual, on which soft polar vibrations come out too soft."], "in_general": "The harmonic frequencies at the zone centre of the primitive cell are calculated in the ground state's own method and magnetic order, for a metal or an insulator. They leave out the longitudinal shift, anharmonicity and the rest of the zone, so they can't show that a crystal is stable. Against 15 or more crystals' measurements, r²SCAN's and HSE06's highest frequency was typically 2 or 3% off, more if soft. Our DFT code gives the force constants, or VASP the forces on displaced atoms, from which our own scripts take them. The scripts impose the crystal's symmetry and the acoustic sum rule, and find the modes."}, "notes": ["Our DFT code calculated the vibrations at Γ by perturbation theory in HSE06, for the relaxed crystal, in its magnetic order and averaged over that order's domains. The force constants come from a coarser k-mesh than usual, on which soft polar vibrations come out too soft."], "structure": {"cell": {"a": 8.753, "c": 10.217}, "sites": [["Sc", "18f", 0.0427, 0.2673, 0.2052], ["Cr", "3a", 0, 0, 0], ["Cr", "3b", 0, 0, 0.5], ["O", "18f", 0.0253, 0.2088, 0.4011], ["O", "18f", 0.0273, 0.1865, 0.8786]], "relaxed_in": "HSE06", "starting_structure": "a calculated one from the Alexandria database"}, "values": {"lowest_optical_vibration_at_Γ_in_cm⁻¹": 170, "highest_vibration_at_Γ_without_the_longitudinal_shift_in_cm⁻¹": 709}, "notes_on_the_results": {"notes": ["Optical vibrations at Γ in cm⁻¹, each with the element that has the largest share of its kinetic energy: 170 (×2, 59% Sc), 180 (53% Sc), 219 (92% Sc), 227 (×2, 41% Cr), 240 (×2, 91% Sc), 250 (66% Sc), 257 (94% Sc), 277 (×2, 54% O), 291 (59% Cr), 319 (×2, 45% O), 320 (×2, 61% O), 325 (66% O), 331 (×2, 45% Sc), 343 (54% O), 354 (68% O), 369 (×2, 56% O), 373 (×2, 70% O), 386 (90% O), 395 (×2, 70% Sc), 407 (90% O), 409 (×2, 65% O), 410 (70% O), 423 (63% O), 425 (×2, 85% O), 439 (×2, 60% O), 443 (84% O), 450 (97% O), 475 (×2, 76% O), 479 (62% O), 515 (×2, 95% O), 538 (×2, 91% O), 540 (74% O), 572 (×2, 99% O), 607 (96% O), 643 (×2, 90% O), 645 (×2, 97% O), 673 (96% O), 709 (97% O). In a polar crystal these are the transverse frequencies.", "Each element's frequency in cm⁻¹, if one of its atoms moved in every primitive cell, all in step, with the other atoms held, as a root mean square over sites and directions: Sc 311, Cr 348 and O 470. The root mean square of all the frequencies at Γ, with the three acoustic ones as zero, is 417 cm⁻¹."]}, "run_times": {"this_calculation": ["Our DFT code, HSE06 DFPT Γ-point phonons with their ground state (40 atoms, 2×2×2 k-mesh, spin-polarised): 3.0 h on 32 vCPUs (AMD EPYC)."]}}